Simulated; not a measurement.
{"formula": "La6BO6N3", "space_group": "Cmcm", "property": "phonon spectrum", "method": {"name": "harmonic phonons by finite displacements in r²SCAN", "program": "Our DFT code for the forces and phonopy 4.13 for the interpolation, with our own scripts for the force constants and sums", "known_error": "In our tests of r²SCAN, 11 of 136 crystals with a measured structure had an imaginary mode, and in 7 crystals whose lowest mode was at 20i to 73i cm⁻¹, VASP's lay within 9 cm⁻¹ of it."}, "notes": ["The force constants are from frozen waves at 6 distinct wavevectors, on a superlattice that is at least 7 Å across.", "The LO–TO splitting is from Born charges and ε∞ found by perturbation theory in our DFT code with r²SCAN.", "The optical frequencies at Γ are without the shift of the longitudinal modes.", "The zone's boundary is listed only where a wave doubles the cell.", "The dispersion's lines are in the reciprocal axes of the conventional cell, and run from Γ up to the wave that doubles the primitive cell. A point with * is interpolated, which is least sure for the lowest branches, and can make a real mode imaginary. At ζ = 0 the longitudinal modes have their shift for that direction. On a superlattice under 10 Å across, a low mode with * can be off by half or more, as one was in our test of HfVGe. Only the lowest and the highest modes are listed, and … stands for the rest.", "A negative frequency is an imaginary one.", "Wavevectors q are in the reciprocal axes of the conventional cell. After ≡ comes the shortest equivalent one.", "The remaining notes are on the crystal's structure and ground state.", "The gap in r²SCAN is typically 20 to 30% too narrow, by our tests."], "caution": "Some of these results are doubtful; see the notes after them.", "structure": {"cell": {"a": 3.671, "b": 25.01, "c": 10.969}, "sites": [["La", "4c", 0, 0.0479, 0.25], ["La", "4c", 0, 0.8009, 0.25], ["La", "8f", 0, 0.1872, 0.0689], ["La", "8f", 0, 0.4322, 0.0659], ["B", "4c", 0, 0.6406, 0.25], ["O", "4a", 0, 0, 0], ["O", "4c", 0, 0.4873, 0.25], ["O", "8f", 0, 0.1235, 0.6069], ["O", "8f", 0, 0.2827, 0.0916], ["N", "4c", 0, 0.6993, 0.25], ["N", "8f", 0, 0.389, 0.6341]], "relaxed_in": "r²SCAN", "starting_structure": "a measured one from the Crystallography Open Database"}, "values": {"has_imaginary_modes": true, "most_imaginary_frequency_cm-1": -50, "most_imaginary_at": "Γ", "highest_frequency_cm-1": 1131, "optical_frequencies_at_gamma_cm-1": [-50, 53, 56, 62, 66, 68, 70, 80, 82, 88, 92, 92, 92, 95, 98, 98, 98, 99, 102, 110, 114, 118, 142, 144, 145, 148, 153, 157, 168, 175, 175, 182, 184, 189, 194, 194, 196, 201, 205, 216, 217, 221, 221, 229, 234, 236, 237, 237, 244, 248, 248, 251, 254, 255, 255, 266, 270, 283, 289, 293, 303, 305, 319, 328, 339, 343, 344, 346, 349, 367, 371, 388, 391, 423, 434, 442, 469, 472, 488, 512, 513, 622, 628, 629, 637, 772, 772, 909, 910, 1100, 1105, 1110, 1114], "highest_longitudinal_frequency_at_gamma_cm-1": 1131, "frequencies_at_zone_boundary_cm-1": {"q = (1/2, 1/2, 0)": [-49, 66, 70, 79, 80, 84, 90, 96, 109, 112, 114, 116, 117, 117, 123, 127, 128, 128, 129, 130, 132, 136, 142, 148, 154, 158, 159, 160, 163, 178, 180, 184, 184, 186, 186, 190, 194, 199, 201, 205, 208, 218, 223, 224, 230, 241, 247, 250, 253, 253, 258, 263, 267, 273, 280, 284, 285, 287, 292, 295, 296, 298, 302, 312, 313, 321, 331, 336, 336, 337, 350, 351, 390, 391, 396, 404, 415, 424, 448, 453, 460, 463, 477, 487, 595, 598, 602, 602, 778, 778, 901, 901, 1079, 1079, 1081, 1082], "q = (1, 0, 0) ≡ (0, 1, 0)": [-48, 36, 39, 43, 45, 54, 57, 62, 75, 77, 80, 82, 86, 86, 89, 89, 91, 92, 92, 97, 99, 101, 104, 111, 126, 126, 135, 154, 159, 162, 164, 168, 170, 175, 182, 189, 193, 194, 195, 197, 200, 203, 206, 221, 226, 230, 234, 234, 234, 237, 240, 240, 241, 250, 253, 257, 259, 264, 271, 283, 285, 286, 289, 301, 332, 333, 335, 336, 342, 346, 350, 371, 378, 387, 391, 419, 430, 434, 464, 475, 479, 504, 521, 528, 624, 626, 632, 634, 772, 772, 909, 911, 1102, 1108, 1114, 1131], "q = (1/2, 1/2, 1/2)": [26, 26, 76, 76, 86, 86, 101, 101, 107, 107, 113, 113, 116, 116, 123, 123, 127, 127, 129, 129, 132, 132, 145, 145, 149, 149, 169, 169, 173, 173, 174, 174, 181, 181, 188, 188, 205, 205, 208, 208, 214, 214, 217, 217, 240, 240, 244, 244, 256, 256, 257, 257, 274, 274, 280, 280, 286, 286, 293, 293, 299, 299, 307, 307, 311, 311, 329, 329, 343, 343, 347, 347, 389, 389, 406, 406, 425, 425, 451, 451, 455, 455, 483, 483, 597, 597, 601, 601, 778, 778, 901, 901, 1080, 1080, 1081, 1081], "q = (0, 0, 1/2)": [31, 31, 40, 40, 60, 60, 64, 64, 68, 68, 83, 83, 85, 85, 92, 92, 95, 95, 98, 98, 102, 102, 116, 116, 127, 127, 137, 137, 152, 152, 156, 156, 187, 187, 189, 189, 195, 195, 195, 195, 209, 209, 212, 212, 219, 219, 232, 232, 237, 237, 240, 240, 248, 248, 259, 259, 262, 262, 270, 270, 286, 286, 307, 307, 322, 322, 340, 340, 347, 347, 360, 360, 382, 382, 394, 394, 442, 442, 462, 462, 496, 496, 504, 504, 628, 628, 632, 632, 772, 772, 909, 909, 1107, 1107, 1122, 1122], "q = (1, 0, 1/2) ≡ (0, 1, 1/2)": [40, 40, 50, 50, 55, 55, 65, 65, 69, 69, 70, 70, 88, 88, 90, 90, 98, 98, 101, 101, 109, 109, 114, 114, 123, 123, 124, 124, 145, 145, 172, 172, 182, 182, 187, 187, 196, 196, 198, 198, 209, 209, 213, 213, 217, 217, 232, 232, 235, 235, 244, 244, 247, 247, 260, 260, 264, 264, 270, 270, 287, 287, 296, 296, 327, 327, 339, 339, 348, 348, 360, 360, 386, 386, 396, 396, 446, 446, 461, 461, 493, 493, 510, 510, 628, 628, 633, 633, 772, 772, 909, 909, 1100, 1100, 1127, 1127]}, "dispersion_cm-1": {"(ζ, 0, 0)": {"ζ = 0": [-50, 0, 0, 0, 53, 56, 62, 66, 68, 70, 80, 82, 88, 92, 92, 92, 95, 98, "…", 910, 1100, 1105, 1110, 1114], "ζ = 1/2*": [-49, 66, 70, 79, 80, 84, 90, 96, 107, 114, 114, 117, 117, 119, 121, "…", 901, 1079, 1079, 1081, 1082], "ζ = 1": [-48, 35, 39, 42, 45, 54, 56, 62, 75, 77, 80, 82, 85, 86, 89, 89, "…", 911, 1102, 1108, 1114, 1131]}, "(0, ζ, 0)": {"ζ = 0": [-50, 0, 0, 0, 53, 56, 62, 66, 68, 70, 80, 82, 88, 92, 92, 92, 95, 98, "…", 910, 1100, 1110, 1114, 1131], "ζ = 1/2*": [-49, 20, 21, 41, 54, 54, 58, 60, 62, 74, 81, 84, 88, 90, 91, "…", 911, 1101, 1109, 1114, 1131], "ζ = 1": [-48, 36, 39, 43, 45, 54, 57, 62, 75, 77, 80, 82, 85, 86, 89, "…", 911, 1102, 1108, 1114, 1131]}, "(0, 0, ζ)": {"ζ = 0": [-13, 0, 0, 0, 53, 56, 62, 66, 68, 70, 80, 82, 88, 92, 92, 93, 95, 98, "…", 910, 1105, 1110, 1114, 1128], "ζ = 1/4*": [16, 24, 24, 44, 45, 62, 63, 66, 66, 70, 72, 82, 87, 89, 92, "…", 910, 1105, 1112, 1114, 1126], "ζ = 1/2": [31, 31, 40, 40, 60, 60, 64, 64, 68, 68, 83, 83, 85, 85, 92, 92, 95, 95, 98, 98, 102, 102, 116, 116, 127, 127, 137, 137, 152, 152, "…", 632, 632, 772, 772, 909, 909, 1107, 1107, 1122, 1122]}}, "density_of_states": {"bin_width_cm-1": 100, "percent_of_modes": [12, 28, 24, 14, 9, 1, 4, 2, 0, 2, 3, 1], "percent_imaginary": 0.8}, "mean_frequency_cm-1": null, "zero_point_energy_meV_per_atom": null, "vibrational_entropy_J_per_K_mol_atoms": null, "isochoric_heat_capacity_J_per_K_mol_atoms": null}, "ground_state": {"method": "r²SCAN", "program": "our DFT code", "energy_above_hull_meV_per_atom": 0, "magnetic_order": "none"}, "notes_on_the_results": {"notes": ["There are imaginary modes at 3 of the 6 wavevectors that were calculated. The lowest calculated mode is 50i cm⁻¹ at Γ. It has 52% of its kinetic energy on La and 47% on O, and moves the atoms mostly along c. O moves furthest. So the crystal would distort at 0 K, unless zero-point motion prevents it. Heat can make such a structure stable, which harmonic phonons can't show.", "The sums over the modes don't count as values, since they need every mode to be real. With every imaginary mode, which is 0.8% of all, taken as a real one of the same size, the sums over the zone give a mean frequency of 307 cm⁻¹, a zero-point energy of 57.1 meV per atom, and at 298 K an entropy of 24.8 and a heat capacity of 20.3 J/(K·mol of atoms). The lowest gap in the spectrum runs from 531 to 595 cm⁻¹."]}, "run_times": {"this_property": ["Our DFT code, r²SCAN single point, 138 runs: from 26 s (32 atoms, 80 k-points) to 1.8 min (64 atoms, 40 k-points) on 16 vCPUs (AMD EPYC), summing to 3.0 h.", "Our DFT code, r²SCAN DFPT permittivity and Born charges with their ground state (32 atoms, 60 k-points, further k-points of its own for the field's response): 3.1 min on 16 vCPUs (AMD EPYC).", "phonopy, phonon spectrum and thermal properties from given force constants (32 atoms): 27 s on 4 vCPUs (Intel Xeon).", "phonopy, phonon density of states from given force constants (32 atoms): 7 s on 4 vCPUs (Intel Xeon).", "phonopy, phonon dispersion from given force constants (32 atoms): 3 s on 4 vCPUs (Intel Xeon).", "Together these used 48 vCPU-hours."]}}